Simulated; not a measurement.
{"reaction": "In(OiPr) → In + OiPr", "what": "Loss of OiPr from isopropoxoindium as a radical, in the gas", "ligands": {"OiPr": "isopropoxo"}, "about": "Each species is calculated as one uncharged molecule in vacuum, in its lowest form found, whatever its form in a real solid, liquid or vapour. Molecules are chosen to fill series, and some have never been made.", "series": ["Loss of OiPr from M(OiPr) as a radical, in the gas", "Loss of X from InX as a radical, in the gas"], "method": {"program": "The DFT code, in Gaussian basis sets, with all electrons and scalar relativity (X2C).", "structures": "Shapes, conformers and spins were searched with the learned potential OrbMol-v2. The lowest few of each spin were then relaxed in PBE0-D3(BJ), which also gave the harmonic vibrations. That used x2c-TZVPPall on C and H, and the energies' basis on other atoms.", "energies": "Single points on those structures, each with a search for lower electronic states, in x2c-TZVPPall (quadruple zeta from K on) with added diffuse functions, and with no counterpoise correction. Open shells are unrestricted, and so is a singlet where that lowers it. Each species has the spin that is lowest in ωB97M-V, which is the main method. ωB97M(2) is a double hybrid.", "CCSD(T)": "On restricted Hartree–Fock orbitals, in x2c-TZVPPall, plus MP2's change on going to x2c-QZVPPall with added diffuse functions. Hf to Hg instead have cc-pwCVTZ-PP and cc-pwCVQZ-PP, with core potentials. The valence is correlated, with any shells just under it, and the rest is frozen. It isn't extrapolated to a complete basis.", "thermal_terms": "An ideal gas at 1 bar, of rigid rotors with PBE0-D3(BJ)'s unscaled harmonic vibrations. The entropy of modes under about 100 cm⁻¹ is damped by Grimme's formula. Only one conformer counts, so entropies and free energies of floppy molecules are rough. All the methods share these terms, and the spin–orbit shift.", "charges_and_bond_orders": "Intrinsic charges and spin populations come from the DFT code's own form of intrinsic atomic orbitals, and bond orders are Wiberg–Mayer indices in similar orbitals.", "spin_orbit_coupling": "Only degenerate radicals' first-order lowering is counted, from their PBE0 orbitals, or for a free atom from the DFT code's built-in PBE atom."}, "check_against_measurements": "This reaction counts as unchecked, as the check had too few cases like it. On 36 measured main-group bond enthalpies (nearly all to H, halogens or alkyls, and none of them to Ga or In), ωB97M-V is off by a mean of 10 kJ/mol (3.1%), and passes the marks that were set beforehand.", "check_of_the_search": "Of 139 random reactions that were searched again, with 2.5 times the effort and other random starts, 0 of 263 species and 2 of 32 saddles came out over 4 kJ/mol lower. The largest fall in a barrier was 41 kJ/mol (13%). The reaction enthalpies moved by a mean of 0.1 kJ/mol (0.04%). That leaves out 1 whose repeat hadn't ended.", "doubts": ["In has a degenerate ground state, whose spin–orbit lowering (about 19 kJ/mol to first order) is treated only roughly, and may be missed in part or wholly. Every method shares that error."], "products_less_reactants": {"enthalpy_at_298_K_kJ_per_mol": {"ωB97M-V": 334.7, "PBE0-D3(BJ)": 324.1, "r²SCAN-D4": 327.8, "ωB97M(2)": 345.4, "CCSD(T)": 344.6}, "agreement": "The 5 values agree on its sign. They span 21 kJ/mol, or 6% of ωB97M-V's.", "its_parts_kJ_per_mol": {"ωB97M-V electronic energy": 357.8, "spin–orbit shift": -18.9, "PBE0-D3(BJ) zero-point energy": -5.7, "heating to 298 K": 1.5}, "PBE0-D3(BJ)_entropy_at_298_K_J_per_mol_K": 114, "ωB97M-V_Gibbs_energy_at_1_bar_kJ_per_mol": {"298 K": 301, "500 K": 276, "700 K": 250}, "D3(BJ)_dispersion's_part_of_PBE0's_value_kJ_per_mol": 9.0}, "the_broken_bond_in_PBE0-D3(BJ)": {"ligand": "OiPr", "distances_Å": {"In–O": 2.012}, "bond_order": 0.88, "relaxed_force_constant_N_per_m": 217, "ligand's_intrinsic_charge_e": -0.49, "ligand's_Bader_charge_e": -0.7, "electronic_energy_to_part_the_unrelaxed_fragments_kJ_per_mol": 351, "their_relaxation_afterwards_kJ_per_mol": {"the rest": 0, "the ligand": -5}}, "ceilings_on_the_rate": {"method": "A rough ceiling, as no path was searched: the equilibrium constant, times the rate at which the two products would rejoin if every collision of hard spheres 5 Å across did so, and at most kT/h. A barrier to rejoining, a change of spin or the need to line up makes the real rate lower, perhaps by powers of ten. It's the forward rate alone, in the high-pressure limit, so a small molecule at a reactor's pressure can be far slower, and a surface far faster. The rates aren't checked against measurements, and an error of 10 kJ/mol changes one 8-fold at 300 °C. The methods share their entropies, whose error can be tenfold too, and isn't in the spread.", "200 °C": {"log10_of_the_rate_per_s": {"ωB97M-V": -21.0, "PBE0-D3(BJ)": -19.8, "r²SCAN-D4": -20.3, "ωB97M(2)": -22.2, "CCSD(T)": -22.1}, "spread_across_methods_in_powers_of_ten": 2.4, "in_ωB97M-V": {"set_by": "the products' parting", "ΔH_kJ_per_mol": 335, "log10_of_the_prefactor_of_exp(−ΔH/RT)_per_s": 16.0}}, "300 °C": {"log10_of_the_rate_per_s": {"ωB97M-V": -14.5, "PBE0-D3(BJ)": -13.6, "r²SCAN-D4": -13.9, "ωB97M(2)": -15.5, "CCSD(T)": -15.4}, "spread_across_methods_in_powers_of_ten": 1.9, "in_ωB97M-V": {"set_by": "the products' parting", "ΔH_kJ_per_mol": 335, "log10_of_the_prefactor_of_exp(−ΔH/RT)_per_s": 16.0}}, "400 °C": {"log10_of_the_rate_per_s": {"ωB97M-V": -10.0, "PBE0-D3(BJ)": -9.1, "r²SCAN-D4": -9.4, "ωB97M(2)": -10.8, "CCSD(T)": -10.7}, "spread_across_methods_in_powers_of_ten": 1.7, "in_ωB97M-V": {"set_by": "the products' parting", "ΔH_kJ_per_mol": 335, "log10_of_the_prefactor_of_exp(−ΔH/RT)_per_s": 16.0}}}, "species": [{"species": "In(OiPr)", "name": "isopropoxoindium", "formula": "C3H7InO", "spin": "singlet", "spins_tried": ["singlet", "triplet"], "starts_relaxed": {"by the learned potential": 30, "by DFT, until clearly higher": 4}, "in_PBE0-D3(BJ)": {"bonds_to_the_centre": [{"ligand": "OiPr", "count": 1, "distances_Å": {"In–O": 2.012}, "bond_order": 0.88, "relaxed_force_constant_N_per_m": 217, "ligand's_intrinsic_charge_e": -0.49}], "centre's_charge_e": {"intrinsic": 0.49, "Bader": 0.7}, "dipole_moment_D": 1.33, "highest_filled_level_eV": -6.61, "orbital_gap_eV": 5.27, "zero_point_energy_kJ_per_mol": 253.7, "entropy_at_298_K_J_per_mol_K": 360, "strongest_harmonic_infrared_bands_[cm⁻¹,km/mol]": [[1020, 102], [1198, 251], [2962, 62], [3109, 87], [3127, 55]], "atoms_Å": "In 0.000 0.000 0.000; C -1.264 -3.651 -0.507; C -1.558 -2.489 -1.443; C -2.994 -2.011 -1.295; O -0.659 -1.445 -1.236; H -0.227 -3.972 -0.618; H -1.420 -3.345 0.532; H -1.915 -4.505 -0.712; H -1.427 -2.847 -2.476; H -3.175 -1.680 -0.267; H -3.183 -1.171 -1.964; H -3.707 -2.806 -1.527"}}, {"species": "In", "name": "indium atom", "formula": "In", "spin": "doublet", "⟨S²⟩_in_ωB97M-V": 0.753, "spins_tried": ["doublet", "quartet"], "in_PBE0-D3(BJ)": {"centre's_intrinsic_spin_population": 1.0, "dipole_moment_D": 0.0, "highest_filled_level_eV": -3.6, "orbital_gap_eV": 1.68, "zero_point_energy_kJ_per_mol": 0.0, "entropy_at_298_K_J_per_mol_K": 174, "atoms_Å": "In 0.000 0.000 0.000"}}, {"species": "OiPr", "name": "isopropoxyl radical", "formula": "C3H7O", "smiles": "CC(C)[O]", "spin": "doublet", "⟨S²⟩_in_ωB97M-V": 0.754}], "run_times": ["search over shapes, conformers and spins, with the learned potential OrbMol-v2, 2 runs (11 to 12 atoms): 14 to 45 s each on 4 vCPUs (AMD EPYC).", "PBE0-D3(BJ) relaxations and vibrations, in the DFT code, 3 runs (1 to 12 atoms): 20 to 394 s each on 4 vCPUs (AMD EPYC).", "single points in four functionals, with PBE0's charges and bond orders, in the DFT code, 3 runs (1 to 12 atoms): 30 to 106 s each on 4 vCPUs (AMD EPYC).", "PBE0 single points without and with spin–orbit coupling, in the DFT code, 3 runs (1 to 12 atoms): 10 to 33 s each on 4 vCPUs (AMD EPYC).", "CCSD(T) in a triple-zeta basis, and MP2 in a quadruple-zeta one, in the DFT code (12 atoms): 44 s on 16 vCPUs (AMD EPYC).", "CCSD(T) in a triple-zeta basis, and MP2 in a quadruple-zeta one, in the DFT code (1 atoms): 14 s on 4 vCPUs (AMD EPYC).", "CCSD(T) in a triple-zeta basis, and MP2 in a quadruple-zeta one, in the DFT code (11 atoms): 95 s on 8 vCPUs (AMD EPYC).", "PBE0-D3(BJ) single points of the two unrelaxed fragments, in the DFT code (1 atoms): 21 s on 4 vCPUs (AMD EPYC)."]}